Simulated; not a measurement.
{"formula": "CsAg2Ca2F7", "space_group": "I4/mmm", "property": "electric field gradients and quadrupole couplings", "method": {"name": "r²SCAN", "program": "dft", "known_error": "In our tests on 74 crystals, 83 quadrupole couplings of various elements lay typically 10% from the measured ones, and within 25% four times in five, though small ones can be far off."}, "notes": ["The gradients are for atoms at rest. Vzz is the tensor's principal value of largest size. A coupling is the size of eQVzz/h, for the isotope's tabulated quadrupole moment Q (Stone, IAEA, INDC(NDS)-0833, 2021). A site's number counts its element's sites in the structure's order.", "The remaining notes are on the crystal's structure and ground state.", "r²SCAN puts Cu's and Ag's filled d levels too high, so such a compound's gap is typically 1 to 2 eV too narrow, and can close."], "values": {"sites": {"Cs": {"Vzz_1e21_V_per_m2": -3.21, "asymmetry": 0.0, "isotope": "133Cs", "quadrupole_coupling_size_MHz": 0.266, "highest_NQR_line_MHz": 0.057}, "Ag": {"Vzz_1e21_V_per_m2": 4.58, "asymmetry": 0.0}, "Ca": {"Vzz_1e21_V_per_m2": -0.89, "asymmetry": 0.0, "Vzz_axis": "along c (towards a neighbouring F)", "isotope": "43Ca", "quadrupole_coupling_size_MHz": 0.874, "highest_NQR_line_MHz": 0.187}, "F1": {"Vzz_1e21_V_per_m2": 0.79, "asymmetry": 0.0}, "F2": {"Vzz_1e21_V_per_m2": -4.44, "asymmetry": 0.0}, "F3": {"Vzz_1e21_V_per_m2": -2.44, "asymmetry": 0.12}}}, "structure": {"cell": {"a": 4.596, "c": 19.86}, "sites": [["Cs", "2a", 0, 0, 0], ["Ag", "4d", 0, 0.5, 0.25], ["Ca", "4e", 0, 0, 0.3886], ["F", "2b", 0, 0, 0.5], ["F", "4e", 0, 0, 0.2758], ["F", "8g", 0, 0.5, 0.1147]], "relaxed_in": "r²SCAN", "starting_structure": "a calculated one from the Alexandria database"}, "ground_state": {"method": "r²SCAN", "program": "dft", "energy_above_hull_meV_per_atom": 76, "magnetic_order": "none"}, "notes_on_the_results": {"notes": ["The remaining notes are on the crystal's structure and ground state.", "The crystal's relaxation began in space group Immm with 12 atoms in the primitive cell, and ended within 0.03 Å of the higher symmetry of space group I4/mmm."]}, "run_times": {"this_property": ["r²SCAN single point with electric field gradients (12 atoms, 200 k-points): 26 s on 4 vCPUs (Intel Xeon)."]}}